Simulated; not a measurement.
{"formula": "C28H40B2N8Ni", "space_group": "P-1", "property": "band gap", "method": {"name": "HSE06, without phonons or spin–orbit coupling, but for the values that name the coupling", "program": "dft", "known_error": "In our tests on crystals of molecules or rare-gas atoms, HSE06's gap was 2 to 4.6 eV narrower than our G₀W₀'s and 3.8 narrower than one measured band gap, though 0.3 above one edge of absorption."}, "notes": ["Coordinates of k are in the reciprocal axes of the conventional cell."], "structure": {"cell": {"a": 7.434, "b": 9.182, "c": 10.502, "alpha": 90.08, "beta": 80.67, "gamma": 66.17}, "sites": [["N", "2i", 0.1558, 0.8791, 0.8478], ["N", "2i", 0.1655, 0.1091, 0.998], ["N", "2i", 0.2347, 0.9436, 0.7505], ["N", "2i", 0.2468, 0.1518, 0.8873], ["H", "2i", 0.0276, 0.4063, 0.2684], ["H", "2i", 0.0764, 0.8502, 0.5445], ["H", "2i", 0.0692, 0.5758, 0.1052], ["H", "2i", 0.0894, 0.5022, 0.3859], ["H", "2i", 0.1071, 0.6622, 0.4903], ["H", "2i", 0.1288, 0.9335, 0.3338], ["H", "2i", 0.1458, 0.8035, 0.1342], ["H", "2i", 0.1975, 0.6449, 0.89], ["H", "2i", 0.2032, 0.1127, 0.1919], ["H", "2i", 0.2366, 0.2031, 0.4289], ["H", "2i", 0.251, 0.0236, 0.4917], ["H", "2i", 0.2647, 0.4124, 0.561], ["H", "2i", 0.2768, 0.5205, 0.182], ["H", "2i", 0.2931, 0.3905, 0.7224], ["H", "2i", 0.3084, 0.7371, 0.3283], ["H", "2i", 0.4293, 0.1287, 0.6118], ["H", "2i", 0.4506, 0.8508, 0.5809], ["H", "2i", 0.4634, 0.2455, 0.8396], ["H", "2i", 0.469, 0.5629, 0.6615], ["H", "2i", 0.4701, 0.2405, 0.0995], ["Ni", "1a", 0, 0, 0], ["B", "2i", 0.1717, 0.1299, 0.7599], ["C", "2i", 0.0117, 0.524, 0.3035], ["C", "2i", 0.0424, 0.7874, 0.4695], ["C", "2i", 0.0685, 0.7701, 0.2206], ["C", "2i", 0.1151, 0.5923, 0.1966], ["C", "2i", 0.1467, 0.809, 0.3369], ["C", "2i", 0.1854, 0.1527, 0.5148], ["C", "2i", 0.2114, 0.3705, 0.6514], ["C", "2i", 0.2399, 0.7198, 0.8235], ["C", "2i", 0.2458, 0.1397, 0.0947], ["C", "2i", 0.2649, 0.1903, 0.6323], ["C", "2i", 0.3702, 0.8251, 0.6663], ["C", "2i", 0.3778, 0.68, 0.7085], ["C", "2i", 0.3783, 0.2079, 0.915], ["C", "2i", 0.3814, 0.2036, 0.0465]], "relaxed_in": "r²SCAN+rVV10", "starting_structure": "a measured one from the Crystallography Open Database"}, "values": {"band_gap_eV": 4.67, "gap_type": "indirect", "valence_top_at": "zone-boundary point k = (0.5, 0.5, 0.5)", "conduction_bottom_at": "Γ", "least_direct_gap_eV": 4.7, "least_direct_gap_at": "zone-boundary point k = (0, 0, 0.5)", "band_gap_with_spin_orbit_eV": 4.65}, "ground_state": {"method": "r²SCAN+rVV10", "program": "dft", "energy_above_hull_meV_per_atom": 179, "band_gap_eV": 2.3, "magnetic_order": "none"}, "notes_on_the_results": {"notes": ["The gap with spin–orbit coupling is HSE06's, less the 0.02 eV that the coupling takes from the gap in r²SCAN on this structure."]}, "run_times": {"this_property": ["HSE06 single point with band energies (79 atoms, 18 k-points, bands at 6 k-points): 49 s on 32 vCPUs (Intel Xeon).", "r²SCAN single point, 2 runs (79 atoms): 23 s (18 k-points) and 32 s (60 k-points) on 16 vCPUs (Intel Xeon).", "r²SCAN single point with band energies, 2 runs (79 atoms, 18 k-points): 51 s (bands at 51 k-points) and 55 s (bands at 95 k-points) on 16 vCPUs (Intel Xeon).", "r²SCAN+SOC single point with band energies (79 atoms, 18 k-points, with a search for the band edges over many further k-points): 22 s on 16 vCPUs (AMD EPYC).", "Together these used 75 vCPU-minutes.", "Of these, the runs added for a study of the band edges with spin–orbit coupling (methods run: r²SCAN, r²SCAN+SOC) used 49 vCPU-minutes.", "A calculation may also rest on runs that weren't added for it."]}}